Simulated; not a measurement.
{"formula": "Zr3TiO8", "space_group": "I-42m", "property": "electronic permittivity and Born charges", "method": {"name": "HSE06 perturbation theory, with the ions held, on the structure from r²SCAN", "program": "dft", "known_error": "In our tests of HSE06 on 19 crystals without moments, the electronic permittivity was typically 2% from the measured one, and at worst 35% too low."}, "notes": ["The indices and the reflectance, at normal incidence, hold well below the gap and above the vibrations, and the polarisability is by Clausius and Mossotti's relation. A single permittivity is a mean over directions, and the single index and the reflectance follow from the mean electronic permittivity. The principal indices are listed lowest first, and the birefringence is their spread.", "Tensors have x along a and y in the plane of a and b, and a Born tensor is that of the atom at its site's listed position, with a row for each direction of the field. An element's sites are numbered in the structure's order.", "The structure's stability wasn't tested in HSE06.", "The remaining notes are on the crystal's structure and ground state.", "In a wide-gap oxide of Ti, V, Nb, Ta, Mo or W, the gap in r²SCAN is typically 0 to 15% below the measured edge of absorption, by our tests."], "caution": "The crystal's structure or ground state is in some doubt; see the notes after the results.", "values": {"electronic_permittivity": 4.8, "refractive_index": 2.19, "principal_refractive_indices": [2.111, 2.229, 2.229], "birefringence": 0.119, "reflectance_below_the_gap": 0.139, "electronic_polarisability_Å3_per_formula_unit": 17.7, "electronic_permittivity_tensor": [[4.97, 0, 0], [0, 4.97, 0], [0, 0, 4.46]], "born_charges_e": [{"site": "Zr1", "mean": 5.51, "tensor": [[5.62, 0, 0], [0, 5.62, 0], [0, 0, 5.31]]}, {"site": "Zr2", "mean": 5.46, "tensor": [[5.75, 0.28, 0], [-0.28, 5.75, 0], [0, 0, 4.87]]}, {"site": "Ti", "mean": 4.94, "tensor": [[5.32, 0, 0], [0, 5.32, 0], [0, 0, 4.16]]}, {"site": "O1", "mean": -2.72, "tensor": [[-2.84, 0.87, -0.35], [0.87, -2.84, -0.35], [-0.38, -0.38, -2.49]]}, {"site": "O2", "mean": -2.62, "tensor": [[-2.77, -0.92, 0.41], [-0.92, -2.77, 0.41], [0.36, 0.36, -2.32]]}]}, "structure": {"cell": {"a": 5.041, "c": 10.462}, "sites": [["Zr", "2a", 0, 0, 0], ["Zr", "4d", 0, 0.5, 0.25], ["Ti", "2b", 0, 0, 0.5], ["O", "8i", 0.2073, 0.2073, 0.1572], ["O", "8i", 0.2222, 0.2222, 0.4085]], "relaxed_in": "r²SCAN", "starting_structure": "a calculated one from the Materials Project"}, "ground_state": {"method": "r²SCAN", "program": "dft", "energy_above_hull_meV_per_atom": 22, "magnetic_order": "none"}, "notes_on_the_results": {"notes": ["The remaining notes are on the crystal's structure and ground state.", "In a separate calculation of its elastic constants at 0 K, a strain lowered the structure's energy, so it came out mechanically unstable. These values are for it undistorted."]}, "run_times": {"this_property": ["HSE06 single point (12 atoms, 16 k-points): 7 s on 16 vCPUs (AMD EPYC).", "HSE06 DFPT permittivity and Born charges with their ground state (12 atoms, 16 k-points): 64 s on 16 vCPUs (AMD EPYC).", "Together these used 19 vCPU-minutes."]}}